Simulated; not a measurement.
{"formula": "Cs4KTl3Br8", "space_group": "R-3m", "property": "effective masses", "method": {"name": "r²SCAN+rVV10 without spin–orbit coupling or phonons, as the bare bands' conductivity masses, averaged over each edge's carriers at 300 K", "program": "The DFT code and BoltzTraP2 26.3.1", "known_error": "Without spin–orbit coupling, masses in compounds of Tl, Pb, Bi, Po or At can be far off, and in our tests on two lead chalcogenides were about four times the measured ones or more."}, "notes": ["A carrier's mass is the harmonic mean over directions.", "The distance to the next band is the least at one k-point, among the states within 0.1 eV of the edge.", "Spin–orbit coupling on its heavy atoms can change the masses markedly.", "The calculated cell is nearly 4 copies of a smaller one. That folds the bands, so the next band can be the same one, brought from another wavevector.", "The remaining notes are on the crystal's structure and ground state.", "Without spin–orbit coupling, the gap in r²SCAN+rVV10 of a halide of Tl or Pb is typically about 10% too narrow.", "With spin–orbit coupling a gap in r²SCAN+rVV10 is usually too narrow, so it needn't be nearer the real one than the gap without."], "structure": {"cell": {"a": 9.743, "c": 23.927}, "sites": [["Cs", "3a", 0, 0, 0], ["Cs", "9e", 0.5, 0, 0], ["K", "3b", 0, 0, 0.5], ["Tl", "9d", 0.5, 0, 0.5], ["Br", "6c", 0, 0, 0.2421], ["Br", "18h", 0.1653, 0.8347, 0.5747]], "relaxed_in": "r²SCAN+rVV10", "starting_structure": "a calculated one from the Alexandria database"}, "values": {"electron_mass_mₑ": 0.54, "electron_masses_by_direction_mₑ": {"in the ab plane": 0.47, "along c": 0.82}, "electron_density_of_states_mass_mₑ": 0.54, "effective_density_of_conduction_states_at_300_K_per_cm3": 1e+19, "distance_to_the_next_conduction_band_eV": 0.59, "hole_mass_mₑ": 2.4, "hole_masses_by_direction_mₑ": {"in the ab plane": 2.3, "along c": 2.8}, "hole_density_of_states_mass_mₑ": 4.4, "effective_density_of_valence_states_at_300_K_per_cm3": 2.3e+20, "distance_to_the_next_valence_band_eV": 0.0}, "ground_state": {"method": "r²SCAN+rVV10", "program": "dft", "energy_above_hull_meV_per_atom": 43, "magnetic_order": "none"}, "run_times": {"this_property": ["r²SCAN+rVV10 single point with band energies, 5 runs (16 atoms, 16 k-points): from 11 s (bands at 16 k-points) to 65 s (bands at 320 k-points) on 16 vCPUs (Intel Xeon), summing to 2.9 min.", "BoltzTraP2, band interpolation and Boltzmann transport (16 atoms, 4 bands, 183 irreducible k-points): 2 s on 4 vCPUs (AMD EPYC).", "Together these used 47 vCPU-minutes."]}}